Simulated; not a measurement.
{"formula": "Ti3Ir4Al8", "space_group": "Fm-3m", "property": "Mössbauer parameters", "of": {"nucleus": "193Ir"}, "method": {"name": "r²SCAN", "program": "dft", "known_error": "These runs use the DFT code's usual PAW data, as the ground state did."}, "notes": ["The hyperfine field rests on the calculated magnetic order, leaves out its orbital and dipolar parts, which can be as large, and isn't given as a value. It has hardly been tested at this nucleus, and may be several times off.", "Spin–orbit coupling is left out, which can move the gradients at and beside Ir. In our tests it moved some heavy elements' by next to nothing, and Bi's in Bi₂Se₃ by over half.", "The gradients are those of the magnetic state, whose order, uneven filling of the orbitals or slight distortion can give a site a gradient or an asymmetry that the structure's symmetry forbids.", "A range runs over a site's atoms, which the magnetic state makes differ."], "caution": "Some of these results are doubtful; see the notes after them.", "values": {"sites": {"Ir1": {"isomer_shift_mm_per_s": 3.16, "quadrupole_splitting_mm_per_s": 0.08, "Vzz_1e21_V_per_m2": 0.5, "asymmetry": 0, "Vzz_axis": "along ⟨100⟩ (towards a neighbouring Ti)", "contact_hyperfine_field_T": null}, "Ir2": {"isomer_shift_mm_per_s": 0.8, "quadrupole_splitting_mm_per_s": -0.03, "contact_hyperfine_field_T": null}, "Ir3": {"isomer_shift_mm_per_s": 0.75, "quadrupole_splitting_mm_per_s": {"from": -1.55, "to": -1.46}, "Vzz_1e21_V_per_m2": {"from": -10.0, "to": -9.4}, "asymmetry": 0.16, "Vzz_axis": "along ⟨110⟩", "contact_hyperfine_field_T": null}}, "mean_isomer_shift_mm_per_s": 1.06}, "structure": {"cell": {"a": 12.123}, "sites": [["Ti", "24e", 0.2092, 0, 0], ["Ir", "4a", 0, 0, 0], ["Ir", "4b", 0.5, 0.5, 0.5], ["Ir", "24d", 0, 0.25, 0.25], ["Al", "32f", 0.157, 0.157, 0.157], ["Al", "32f", 0.3787, 0.3787, 0.3787]], "relaxed_in": "r²SCAN", "starting_structure": "a guess, made by putting other elements into another crystal's structure, and relaxing or resizing it with learned potentials"}, "ground_state": {"method": "r²SCAN", "program": "dft", "energy_above_hull_meV_per_atom": 0, "magnetic_order": "antiferromagnetic"}, "notes_on_the_results": {"notes": ["The parameters are for atoms at rest. Velocities are for the γ ray of 73 keV. The splitting has the sign of eQVzz, for the ground level's tabulated quadrupole moment Q of +751 mb (Stone, IAEA, INDC(NDS)-0833, 2021). A site's number counts its element's sites in the structure's order.", "At Ir1 the calculation gives a contact hyperfine field of size 0.2 T.", "At Ir2, a coarser mesh of k-points changes the quadrupole splitting by 0.01 mm/s.", "So its gradient, in 10²¹ V/m², isn't given as a value: Vzz = −0.191 along ⟨100⟩ and η = 0.", "At Ir2 the calculation gives a contact hyperfine field of size 4.6 T.", "At Ir3 the calculation gives a contact hyperfine field of size 0.0 to 2.5 T.", "By Löwdin's projections in the DFT code, Ir1's d orbitals hold 7.77 electrons, and dxy + dx²−y² − (dxz + dyz)/2 − dz² is 0.00, with z along the axis of Vzz; Ir2's d orbitals hold 8.27 electrons, and dxy + dx²−y² − (dxz + dyz)/2 − dz² is 0.00, with z along the axis of Vzz; Ir3's d orbitals hold 8.19 electrons, and dxy + dx²−y² − (dxz + dyz)/2 − dz² is +0.02, with z along the axis of Vzz. These counts move charge from anions to cations, so they compare only between sites with like neighbours, and to about 0.03 electron. A positive imbalance makes Vzz more positive, but uneven p orbitals, which aren't counted, often outweigh it.", "The isomer shift is against Ir metal, from the density at the nucleus by a straight line that is fitted to the measured shifts of 7 sites. So few sites make the known error itself unsure, and five of them are complex ions, which we calculated in salts of our own choice.", "The structure's symmetry would allow no gradient at Ir1 and Ir2, but the magnetic order, or a distortion too slight to be shown, breaks that symmetry.", "The remaining notes are on the crystal's structure and ground state.", "Only some starts reach its moments, and DFT often gives such a metal moments that the real one lacks, so this one's may not be real."]}, "run_times": {"this_property": ["r²SCAN single point with electric field gradients (60 atoms, 108 k-points, spin-polarised): 1.8 min on 16 vCPUs (Intel Xeon).", "r²SCAN single point with electric field gradients on a coarser k-mesh as a check (60 atoms, 64 k-points, spin-polarised): 2.0 min on 16 vCPUs (Intel Xeon).", "r²SCAN single point (60 atoms, 108 k-points, spin-polarised): 2.4 min on 16 vCPUs (AMD EPYC).", "Together these used 1.7 vCPU-hours."]}}